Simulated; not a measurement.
{"formula": "In4Sb3As", "space_group": "P-43m", "property": "a calculation that gave no result", "of": {"calculation": "the Boltzmann equation for a metal", "settings": {"spin-orbit": false, "functional": "r2SCAN"}}, "method": {"name": "An attempt at harmonic phonons and their coupling to the electrons by linear response in r²SCAN, without spin–orbit coupling, and then at the Boltzmann equation", "program": "dft"}, "caution": "The crystal's structure or ground state is in some doubt; see the notes after the results.", "structure": {"cell": {"a": 6.413}, "sites": [["In", "4e", 0.2413, 0.2413, 0.2413], ["Sb", "3c", 0, 0.5, 0.5], ["As", "1a", 0, 0, 0]], "relaxed_in": "r²SCAN+rVV10", "starting_structure": "an ordered model of a disordered alloy, made by putting other elements into a structure from the Materials Project or the Crystallography Open Database and relaxing it with the learned potential PET-OMat"}, "ground_state": {"method": "r²SCAN+rVV10", "program": "dft", "energy_above_hull_meV_per_atom": 15, "magnetic_order": "none"}, "notes_on_the_results": {"notes": ["No value is given. The calculation couldn't be completed. There were 2 runs, in which the phonons' mesh, the k-points and the Fermi surface's mesh stood for supercells of the following widths. At 11, 33 and 89 Å, the run couldn't be completed. The run at 13, 39 and 103 Å was the last, and gave no result either. For the linear response, the crystal was first relaxed again in r²SCAN, where its volume is 1.6% larger. The second relaxation and the linear response have no dispersion forces.", "The remaining notes are on the crystal's structure and ground state.", "The ground state's bands, in r²SCAN+rVV10, touch or overlap only slightly, and that functional can close a real gap."]}, "run_times": {"this_calculation": ["r²SCAN single point, 2 runs (8 atoms): 11 s (32 k-points) and 13 s (500 k-points) on 4 vCPUs.", "r²SCAN relaxation (8 atoms, 128 k-points, 4 steps): 13 s on 4 vCPUs (AMD EPYC).", "r²SCAN DFPT electron–phonon coupling with its ground state, Boltzmann resistivity and Eliashberg equations, stopped by an error, 2 runs (8 atoms): 11 min (108 k-points, 4-point q-mesh) and 33 min (6×6×6 k-mesh, 2×2×2 q-mesh) on 16 vCPUs (AMD EPYC).", "Together these used 12 vCPU-hours."]}}